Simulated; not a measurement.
{"material": "amorphous SiO₂/largely crystalline HfO₂ with an oxide layer of Ga, at 3.6×10¹⁴ cations/cm²", "family": "thinner and thicker dipole layers between amorphous silica and largely crystalline hafnia", "design": {"dopant": "Ga", "codopant": null, "share": 50, "cations": 4}, "added_cations_1e14_per_cm2": {"Ga": 3.63}, "method": "Learned potentials made this structure. NEP89 quenched the two films, and PET-MAD relaxed them, and then, with every mass set to 25 u, melted the middle of the stack at 5000 K, held it at 3200 K for 4.5 ps, cooled it to 1400 K in 9 ps and then to 100 K, and relaxed it. r²SCAN at 500 eV (PAW, Γ point, dipole correction) then relaxed it for up to 12 steps, towards 0.12 eV/Å. Atoms tagged 0 stayed where the potentials put them, and those tagged 2 moved as one body. The undoped stacks' and crystalline oxides' values were calculated beforehand in the DFT code, with the same PAW files. A threshold shift is the vacuum step of a blank, which is the same stack with a layer of HfO₂, less this stack's. The blank's layer has as many cations as this one. What HSE06 adds to the blank is taken from a blank with eight. No cell was tested for whether bonds still join the silica to the hafnia.", "check_against_measurements": "At this dose the method failed its check. With La, Al and Y, mean shifts from the blank were 0.165 V off, where predicting no shift gives 0.166, though the three came out in the measured order. From the stack with no layer, which wasn't the check's zero, they were 0.05 V off. The measured values were interpolated or scaled from other doses, and the other elements and quantities are unchecked at this one. No measured shift was compared for Ga.", "limits": "There is no silicon channel, gate metal or fixed charge, and the layer was put at the interface by hand. The potentials have no explicit long-range electrostatics. PET-MAD's energies favour large dipoles more than r²SCAN's do, so it probably exaggerates differences between layers. The slab's free faces can set its gap. The melt's height is fixed by an assumed volume for each oxide, which the added thickness mostly repeats.", "note": "This is one small glass. Its step scatters from glass to glass by 0.6 to 1.2 V, depending on the layer, so only the mean of many is a prediction. A state's shares are as the DFT code divides it among the atoms, and another division would give other shares.", "zero_of_the_shifts": "The blank only adds HfO₂ to HfO₂, which should shift nothing, yet its vacuum step lies 0.21 ± 0.05 V from that of the stack with no layer, for an unknown cause. So the zero of these shifts is unsure by about that much, and those from the blank were mostly more negative than the measured ones.", "threshold_shift_of_all_cells_V": {"mean": 0.1, "standard_error": 0.074, "cells": 126, "mean_from_the_stack_with_no_layer": 0.311}, "r2SCAN": {"vacuum_step_hafnia_less_silica_eV": -0.792, "slab_gap_eV": 4.391, "highest_filled_state_shares": {"O": 0.95, "Si": 0.0, "Hf": 0.04, "Ga": 0.0}, "lowest_empty_state_shares": {"O": 0.5, "Si": 0.02, "Hf": 0.3, "Ga": 0.18}, "threshold_shift_V": -0.61, "largest_force_left_eV_per_angstrom": 0.586, "dopants": {"Ga": {"effective_coordination_number": 4.44, "oxygen_bond_angstrom": 1.889, "share_of_its_oxygens_on_Si": 0.33, "share_of_its_oxygens_on_Hf": 0.78}}, "Si_O_Si_bridges": 45, "oxygens_on_one_Si": 7, "O_O_bonds": 0}, "structure_from_the_learned_potentials": {"cell_angstrom": [10.5, 10.5, 27.0], "elements": "O O O Si O Si Si Si Si O O O Si O O Si O O Si O Si O O Si O Si O Si O Si O O O O O Si O O Si O Si O O O O O O Si O O O O O O O Si O Si Si Si Si O Si O O O O O Si O O O O Hf O Hf Hf O O O O O O O O O Hf Hf O O O Hf O Hf O O O O Hf O Hf O O O Hf O Hf Hf O O O O Hf Hf Hf O Hf Hf O Hf O O O Hf Hf Hf O O O Hf O Hf O O O O O O O O Hf O O O Ga O O O O O O Ga Ga Ga", "tags": "1010011110010111110000110000100011111101010100100001000111101011010101002212212212222111212111222221221121112122122111121111221212211121211112221111111111", "positions_angstrom": [[2.062, 4.797, 10.601], [8.64, 5.703, 7.466], [2.193, 9.769, 9.042], [5.654, 4.928, 6.656], [6.681, 10.021, 8.766], [5.985, 0.986, 9.059], [0.821, 3.894, 11.254], [1.926, 7.761, 12.393], [1.347, 4.659, 9.101], [6.353, 4.644, 8.103], [8.553, 8.902, 7.348], [8.365, 9.473, 11.872], [1.719, 0.686, 8.447], [0.312, 0.074, 11.592], [8.505, 6.717, 12.067], [9.282, 0.105, 11.091], [4.699, 0.978, 10.065], [6.92, 2.004, 9.866], [2.967, 1.622, 5.878], [2.766, 3.223, 5.567], [8.082, 9.222, 8.845], [2.188, 3.916, 7.936], [7.788, 7.956, 9.833], [1.489, 1.138, 11.325], [8.873, 7.211, 5.319], [7.969, 4.474, 8.313], [9.904, 9.843, 5.307], [2.728, 4.519, 6.521], [10.301, 4.56, 12.322], [0.227, 0.651, 5.848], [0.451, 7.987, 6.689], [4.494, 1.259, 5.385], [8.963, 1.698, 11.228], [9.205, 10.164, 9.534], [8.197, 4.222, 9.894], [2.726, 8.309, 9.405], [1.51, 1.564, 9.756], [6.142, 7.696, 11.986], [8.563, 2.838, 5.925], [1.283, 8.927, 13.302], [8.208, 5.837, 5.895], [7.432, 3.503, 12.189], [2.876, 1.287, 7.472], [4.885, 2.096, 12.7], [8.455, 3.114, 7.539], [5.592, 3.574, 5.791], [3.609, 7.794, 12.609], [9.53, 8.482, 6.135], [0.432, 0.506, 7.464], [6.58, 5.996, 5.848], [1.726, 0.815, 5.186], [1.822, 7.835, 10.729], [4.114, 5.325, 6.782], [0.811, 6.047, 8.475], [7.326, 1.817, 5.51], [7.755, 7.981, 11.472], [5.136, 9.971, 12.089], [4.451, 0.903, 11.7], [4.723, 8.482, 11.616], [1.43, 6.865, 7.223], [7.896, 2.859, 10.788], [1.761, 5.754, 6.072], [0.307, 5.309, 13.754], [0.14, 3.768, 9.756], [8.563, 4.352, 5.24], [6.6, 5.17, 13.853], [5.712, 1.647, 7.624], [4.24, 8.33, 10.064], [5.797, 2.002, 6.053], [9.623, 10.02, 15.845], [2.737, 7.598, 7.853], [9.898, 2.016, 5.544], [8.374, 3.062, 20.001], [9.848, 10.061, 21.385], [4.078, 10.269, 16.345], [9.849, 3.062, 21.385], [2.01, 8.311, 20.282], [4.484, 4.943, 17.432], [0.643, 4.81, 21.753], [3.123, 6.561, 19.998], [10.119, 7.385, 15.644], [5.844, 6.563, 19.804], [8.702, 1.313, 21.814], [3.451, 4.812, 21.812], [8.372, 6.565, 20.002], [1.619, 9.64, 16.037], [5.318, 3.451, 14.203], [8.226, 4.64, 16.173], [0.643, 8.312, 21.756], [4.252, 2.763, 15.873], [5.843, 10.062, 19.804], [5.6, 3.155, 17.632], [4.515, 8.339, 18.109], [0.314, 3.036, 17.659], [0.597, 3.061, 19.797], [5.891, 1.311, 21.761], [3.125, 3.062, 19.997], [8.703, 8.314, 21.814], [4.597, 3.06, 21.388], [1.8, 1.065, 18.164], [7.26, 1.313, 20.289], [3.45, 1.312, 21.811], [1.789, 8.326, 18.196], [1.218, 4.577, 14.795], [7.262, 4.812, 20.288], [9.79, 1.171, 18.014], [5.703, 6.621, 17.684], [0.529, 6.634, 17.563], [0.594, 10.06, 19.798], [4.778, 7.371, 15.805], [0.595, 6.562, 19.799], [8.704, 4.814, 21.813], [8.277, 8.458, 16.343], [7.258, 8.313, 20.291], [2.012, 4.81, 20.282], [1.828, 2.747, 16.39], [6.041, 7.028, 14.337], [3.163, 8.408, 16.632], [7.023, 4.759, 18.081], [4.594, 10.061, 21.388], [7.019, 8.296, 18.057], [4.53, 1.479, 18.106], [4.052, 4.884, 14.425], [2.821, 4.578, 16.057], [2.011, 1.312, 20.281], [9.848, 6.562, 21.385], [7.424, 8.307, 14.464], [5.892, 4.811, 21.758], [7.157, 6.472, 16.156], [4.595, 6.56, 21.388], [5.846, 3.061, 19.803], [5.618, 10.202, 17.733], [9.724, 8.294, 17.925], [1.202, 6.458, 13.02], [3.45, 8.312, 21.81], [9.761, 4.992, 17.407], [0.642, 1.312, 21.753], [7.004, 1.526, 18.127], [1.668, 4.763, 18.071], [7.174, 10.272, 16.394], [0.393, 9.995, 17.704], [3.122, 10.062, 19.998], [8.371, 10.063, 20.001], [5.89, 8.312, 21.763], [0.368, 8.909, 14.86], [1.288, 2.573, 12.037], [2.193, 6.609, 16.311], [2.872, 0.542, 11.843], [6.668, 3.328, 15.817], [9.237, 5.213, 14.353], [9.169, 2.802, 16.284], [3.133, 1.384, 16.835], [8.165, 5.077, 12.768], [8.359, 1.186, 16.818]]}, "structure_after_r2SCAN": {"cell_angstrom": [10.5, 10.5, 27.0], "elements": "O O O Si O Si Si Si Si O O O Si O O Si O O Si O Si O O Si O Si O Si O Si O O O O O Si O O Si O Si O O O O O O Si O O O O O O O Si O Si Si Si Si O Si O O O O O Si O O O O Hf O Hf Hf O O O O O O O O O Hf Hf O O O Hf O Hf O O O O Hf O Hf O O O Hf O Hf Hf O O O O Hf Hf Hf O Hf Hf O Hf O O O Hf Hf Hf O O O Hf O Hf O O O O O O O O Hf O O O Ga O O O O O O Ga Ga Ga", "tags": "1010011110010111110000110000100011111101010100100001000111101011010101002212212212222111212111222221221121112122122111121111221212211121211112221111111111", "positions_angstrom": [[2.153, 4.812, 10.581], [8.64, 5.703, 7.466], [2.207, 9.777, 9.048], [5.654, 4.928, 6.656], [6.681, 10.021, 8.766], [5.966, 0.969, 9.04], [0.887, 4.024, 11.331], [2.172, 7.641, 12.22], [1.372, 4.673, 9.12], [6.353, 4.644, 8.103], [8.553, 8.902, 7.348], [8.478, 9.466, 11.786], [1.719, 0.686, 8.447], [0.369, 0.129, 11.577], [8.651, 6.685, 11.928], [9.366, 0.114, 11.018], [4.627, 0.917, 9.946], [6.858, 1.97, 9.913], [2.967, 1.622, 5.878], [2.766, 3.223, 5.567], [8.082, 9.222, 8.845], [2.188, 3.916, 7.936], [7.867, 7.918, 9.759], [1.52, 1.226, 11.317], [8.873, 7.211, 5.319], [7.969, 4.474, 8.313], [9.904, 9.843, 5.307], [2.728, 4.519, 6.521], [10.404, 4.745, 12.39], [0.227, 0.651, 5.848], [0.451, 7.987, 6.689], [4.494, 1.259, 5.385], [9.023, 1.691, 11.112], [9.246, 10.159, 9.473], [8.168, 4.19, 9.893], [2.816, 8.328, 9.33], [1.509, 1.601, 9.734], [6.3, 7.74, 11.815], [8.563, 2.838, 5.925], [1.537, 8.901, 12.959], [8.208, 5.837, 5.895], [7.541, 3.394, 12.218], [2.876, 1.287, 7.472], [5.059, 2.07, 12.468], [8.455, 3.114, 7.539], [5.592, 3.574, 5.791], [3.834, 7.691, 12.429], [9.53, 8.482, 6.135], [0.432, 0.506, 7.464], [6.58, 5.996, 5.848], [1.726, 0.815, 5.186], [1.981, 7.7, 10.587], [4.114, 5.325, 6.782], [0.811, 6.047, 8.475], [7.326, 1.817, 5.51], [7.919, 7.971, 11.388], [5.183, 9.961, 11.976], [4.478, 0.879, 11.582], [4.867, 8.475, 11.448], [1.43, 6.865, 7.223], [7.905, 2.806, 10.763], [1.761, 5.754, 6.072], [0.366, 5.685, 13.918], [0.155, 3.854, 9.845], [8.563, 4.352, 5.24], [6.648, 5.235, 13.47], [5.712, 1.647, 7.624], [4.36, 8.38, 9.908], [5.797, 2.002, 6.053], [9.895, 9.901, 15.469], [2.737, 7.598, 7.853], [9.898, 2.016, 5.544], [8.669, 2.996, 19.628], [10.143, 9.995, 21.012], [4.378, 10.225, 15.958], [10.144, 2.995, 21.012], [2.305, 8.245, 19.909], [4.751, 4.901, 17.056], [0.938, 4.743, 21.38], [3.418, 6.495, 19.625], [10.562, 7.163, 14.995], [6.139, 6.497, 19.431], [8.997, 1.246, 21.441], [3.746, 4.745, 21.439], [8.667, 6.498, 19.628], [1.895, 9.593, 15.67], [5.582, 3.448, 13.852], [8.457, 4.576, 16.043], [0.938, 8.246, 21.383], [4.544, 2.706, 15.573], [6.138, 9.995, 19.431], [5.836, 3.087, 17.282], [4.786, 8.312, 17.768], [0.607, 2.96, 17.27], [0.892, 2.994, 19.424], [6.186, 1.245, 21.388], [3.42, 2.995, 19.624], [8.998, 8.247, 21.441], [4.892, 2.994, 21.015], [2.086, 0.996, 17.772], [7.556, 1.246, 19.916], [3.745, 1.246, 21.438], [2.066, 8.268, 17.835], [1.175, 4.765, 14.954], [7.557, 4.746, 19.914], [10.072, 1.072, 17.623], [5.927, 6.579, 17.341], [0.896, 6.456, 17.208], [0.889, 9.994, 19.425], [5.046, 7.382, 15.46], [0.89, 6.496, 19.426], [8.999, 4.748, 21.44], [8.505, 8.402, 16.005], [7.554, 8.246, 19.918], [2.308, 4.743, 19.909], [2.089, 2.639, 15.946], [6.311, 7.066, 14.031], [3.438, 8.378, 16.287], [7.243, 4.715, 17.774], [4.889, 9.995, 21.015], [7.295, 8.266, 17.71], [4.789, 1.396, 17.767], [4.118, 4.692, 14.016], [3.079, 4.486, 15.7], [2.306, 1.246, 19.908], [10.143, 6.496, 21.012], [7.765, 8.282, 14.125], [6.187, 4.744, 21.385], [7.389, 6.45, 15.855], [4.89, 6.494, 21.015], [6.142, 2.994, 19.43], [5.886, 10.156, 17.377], [10.063, 8.109, 17.367], [1.556, 6.358, 12.941], [3.745, 8.245, 21.437], [10.016, 4.904, 17.255], [0.938, 1.246, 21.38], [7.279, 1.481, 17.748], [1.984, 4.648, 17.724], [7.464, 10.213, 16.048], [0.687, 9.913, 17.337], [3.417, 9.995, 19.625], [8.666, 9.996, 19.628], [6.186, 8.245, 21.39], [0.637, 8.892, 14.489], [1.301, 2.646, 12.05], [2.599, 6.548, 16.041], [2.905, 0.632, 11.837], [6.926, 3.325, 15.482], [9.233, 5.269, 14.287], [9.434, 2.754, 15.964], [3.416, 1.32, 16.434], [8.376, 5.015, 12.63], [8.626, 1.142, 16.457]]}, "run_times": ["melt and quench of 2 cells with the learned potential PET-MAD, 64 runs (154 atoms): 1,950 to 4,652 s each on 4 vCPUs (AMD EPYC, Intel Xeon).", "r²SCAN relaxation, 128 runs (154 atoms): 86 to 663 s each on 16 vCPUs (AMD EPYC, Intel Xeon).", "HSE06 single point, 4 runs (154 atoms): 330 to 685 s each on 16 vCPUs (AMD EPYC, Intel Xeon)."]}